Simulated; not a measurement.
{"formula": "AlTi4N3", "space_group": "P6_3/mmc", "property": "the optical frequencies, with the atoms that move in each", "method": {"name": "lattice dynamics at Γ, starting from the crystal as relaxed in BLYP", "program": "our DFT code", "run_in": "BLYP", "as_run": ["Our DFT code calculated the vibrations at Γ by perturbation theory in BLYP, for the relaxed crystal."], "in_general": "The harmonic frequencies at the zone centre of the primitive cell are calculated in the ground state's own method and magnetic order, for a metal or an insulator. They leave out the longitudinal shift, anharmonicity and the rest of the zone, so they can't show that a crystal is stable. Against 15 or more crystals' measurements, r²SCAN's and HSE06's highest frequency was typically 2 or 3% off, more if soft. Our DFT code gives the force constants, or VASP the forces on displaced atoms, from which our own scripts take them. The scripts impose the crystal's symmetry and the acoustic sum rule, and find the modes."}, "notes": ["Our DFT code calculated the vibrations at Γ by perturbation theory in BLYP, for the relaxed crystal."], "structure": {"cell": {"a": 3.03, "c": 23.637}, "sites": [["Al", "2c", "1/3", "2/3", 0.25], ["Ti", "4e", 0, 0, 0.1546], ["Ti", "4f", "1/3", "2/3", 0.054], ["N", "2a", 0, 0, 0], ["N", "4f", "1/3", "2/3", 0.6059]], "relaxed_in": "BLYP", "starting_structure": "a measured one from the Crystallography Open Database"}, "values": {"lowest_optical_vibration_at_Γ_in_cm⁻¹": 64, "highest_vibration_at_Γ_without_the_longitudinal_shift_in_cm⁻¹": 569}, "notes_on_the_results": {"notes": ["Optical vibrations at Γ in cm⁻¹, each with the element that has the largest share of its kinetic energy: 64 (×2, 82% Ti), 90 (×2, 63% Ti), 99 (81% Ti), 129 (×2, 88% Ti), 148 (×2, 63% Al), 148 (66% Ti), 168 (×2, 63% Al), 190 (×2, 97% Ti), 195 (×2, 72% Ti), 208 (×2, 100% Ti), 208 (×2, 91% Ti), 211 (89% Ti), 262 (52% Al), 312 (63% Al), 325 (96% Ti), 352 (61% Ti), 377 (100% Ti), 383 (89% Ti), 452 (×2, 89% N), 452 (×2, 89% N), 509 (82% N), 510 (82% N), 526 (89% N), 529 (88% N), 530 (×2, 90% N), 531 (×2, 89% N), 541 (×2, 88% N), 542 (×2, 88% N), 561 (96% N), 569 (96% N).", "Each element's frequency in cm⁻¹, if one of its atoms moved in every primitive cell, all in step, with the other atoms held, as a root mean square over sites and directions: Al 209, Ti 248 and N 491. That leaves out the forces between an atom and its own copies, the nearest 3.0 Å away, so an atom that moved alone could be far faster. The root mean square of all the frequencies at Γ, with the three acoustic ones as zero, is 356 cm⁻¹."]}, "run_times": {"this_calculation": ["Our DFT code, BLYP DFPT Γ-point phonons with their ground state (16 atoms, 768 k-points): 6.2 min on 16 vCPUs (AMD EPYC)."]}}